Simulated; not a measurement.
{"formula": "RbKCl2F8", "space_group": "I-4", "property": "spin–orbit splittings at the band edges", "method": {"name": "r²SCAN with spin–orbit coupling", "program": "dft", "known_error": "In our tests on 11 semiconductors with no atom heavier than tellurium, r²SCAN's split-off energies were typically 5% under the measured ones (in Carrier and Wei, arXiv:cond-mat/0403409), while its gaps are usually too narrow, and its spin splittings have had only one test against measurement (Sakano et al., arXiv:1205.3005)."}, "notes": ["The bands, and so the gap, were made self-consistent with spin–orbit coupling, with no atom moved.", "Coordinates of k are in the reciprocal axes of the conventional cell.", "The remaining notes are on the crystal's structure and ground state.", "The gap of a halide in r²SCAN is typically 25 to 35% too narrow, by our tests."], "structure": {"cell": {"a": 6.03, "c": 10.812}, "sites": [["Rb", "2a", 0, 0, 0], ["K", "2c", 0, 0.5, 0.25], ["Cl", "2b", 0, 0, 0.5], ["Cl", "2d", 0, 0.5, 0.75], ["F", "8g", 0.0629, 0.2943, 0.493], ["F", "8g", 0.1176, 0.7776, 0.7549]], "relaxed_in": "r²SCAN", "starting_structure": "a calculated one from the Alexandria database"}, "values": {"r²SCAN_gap_without_the_coupling_eV": 3.86, "r²SCAN_gap_with_the_coupling_eV": 3.85, "valence_top_at": "Γ", "conduction_bottom_at": "near k = (0.5, 0, 0)", "valence_spin_splitting_meV": 0, "valence_spin_splitting_coefficient_α_eV_Å": "under 0.05", "conduction_spin_splitting_meV": 2}, "ground_state": {"method": "r²SCAN", "program": "dft", "energy_above_hull_meV_per_atom": 35, "magnetic_order": "none"}, "notes_on_the_results": {"notes": ["Without the coupling, neither edge is a threefold level that lies clear of the other bands, so no split-off energy is given.", "Spins at the valence edge: the band's two branches lie within 1 meV of each other. Near Γ they have no splitting that is linear in k, or one with a coefficient under 0.05 eV Å.", "Spins at the conduction edge: the band's two branches lie 1.7 meV apart. The edge is a valley away from the k-points at which time reversal makes them meet, so it has no linear coefficient."]}, "run_times": {"this_property": ["r²SCAN+SOC single point with band energies (12 atoms, 4×4×4 k-mesh, with a search for the band edges over many further k-points): 17 s on 16 vCPUs (Intel Xeon)."]}}